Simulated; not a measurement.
{"formula": "Y7Al2Te2", "space_group": "Imm2", "property": "Bader charges", "method": {"name": "r²SCAN, with Bader's analysis of the density", "program": "our DFT code", "known_error": "In our tests on over 100 crystals, our DFT code's and VASP's mean charges of an element differed by 0.01 e in the median, and by about 0.3 e at most, in perchlorates, where our DFT code's match a calculation with all the electrons."}, "notes": ["Sites are numbered by element in the order of the structure's list, and are given only where an element's atoms differ by 0.05 e or more.", "A Bader charge is not an oxidation state: in a salt it's usually smaller, and in an alloy it also counts how the atoms share the space.", "Our own script averages the atoms' charges, and gives any maximum of the density on a bond between two like atoms of a non-metal or metalloid to those atoms.", "Electrons between the atoms, as in an electride, count as an atom's unless the density has a maximum there.", "The values leave out spin–orbit coupling.", "The remaining notes are on the crystal's structure and ground state.", "r²SCAN can give a metal moments that are too large, or that the real one lacks, and can choose the wrong order."], "structure": {"cell": {"a": 4.357, "b": 15.123, "c": 9.582}, "sites": [["Y", "2a", 0, 0, 0], ["Y", "4d", 0, 0.1298, 0.4005], ["Y", "4d", 0, 0.3192, 0.6159], ["Y", "4d", 0, 0.3547, 0.2394], ["Al", "4d", 0, 0.2313, 0.9201], ["Te", "2a", 0, 0, 0.658], ["Te", "2b", 0, 0.5, 0.7643]], "relaxed_in": "r²SCAN", "starting_structure": "a calculated one from the Alexandria database"}, "values": {"mean_charges_e": {"Y": 1.23, "Al": -2.58, "Te": -1.73}, "charges_of_unlike_sites_e": {"Y1": 1.08, "Y2": 1.26, "Y3": 1.15, "Y4": 1.37, "Te1": -1.68, "Te2": -1.78}, "mean_basin_volumes_Å3": {"Y": 21.4, "Al": 41.0, "Te": 42.1}}, "ground_state": {"method": "r²SCAN", "program": "our DFT code", "energy_above_hull_meV_per_atom": 22, "magnetic_order": "antiferromagnetic"}, "run_times": {"this_property": ["Our DFT code, r²SCAN single point with Bader charges (22 atoms, 144 k-points, spin-polarised): 2.6 min on 32 vCPUs (AMD EPYC)."]}}